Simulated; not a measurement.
{"formula": "La6RhGe2S14", "space_group": "P1", "property": "band gap", "method": {"name": "HSE06, without phonons or spin–orbit coupling", "program": "dft", "known_error": "In our one test on a magnet of a 4d or 5d metal HSE06's gap was about 2 eV wider than the measured one, and in 44 magnetic insulators of 3d metals it missed by 0.7 eV on average."}, "notes": ["The least direct gap is taken within one spin.", "An atomic sphere holds only a third to three quarters of a 4d or 5d ion's spin.", "Coordinates of k are in the reciprocal axes of the conventional cell.", "The remaining notes are on the crystal's structure and ground state.", "r²SCAN can choose the wrong magnetic order, or give one to a crystal that really has none."], "caution": "The crystal's structure or ground state is in some doubt; see the notes after the results.", "values": {"band_gap_eV": 1.6, "gap_type": "indirect", "valence_top_at": "zone-boundary point k = (0, 0.5, 0)", "conduction_bottom_at": "zone-boundary point k = (0.5, 0.5, −0.5)", "least_direct_gap_eV": 1.7, "least_direct_gap_at": "zone-boundary point k = (0, 0.5, 0)", "sizes_of_the_largest_moments_within_atomic_spheres_μB": {"Rh": 0.68}}, "structure": {"cell": {"a": 5.864, "b": 10.227, "c": 10.358, "alpha": 119.18, "beta": 90.44, "gamma": 90}, "sites": [["La", "1a", 0, 0, 0], ["La", "1a", 0.0005, 0.5823, 0.4877], ["La", "1a", 0.4948, 0.4638, 0.7231], ["La", "1a", 0.4973, 0.3524, 0.1325], ["La", "1a", 0.4992, 0.8772, 0.2357], ["La", "1a", 0.9972, 0.1073, 0.5872], ["Rh", "1a", 0.2654, 0.2303, 0.361], ["Ge", "1a", 0.413, 0.8996, 0.6937], ["Ge", "1a", 0.918, 0.5608, 0.0293], ["S", "1a", 0.0169, 0.3973, 0.621], ["S", "1a", 0.0376, 0.3129, 0.213], ["S", "1a", 0.0383, 0.9987, 0.2749], ["S", "1a", 0.2651, 0.8169, 0.469], ["S", "1a", 0.2657, 0.7519, 0.7735], ["S", "1a", 0.2665, 0.126, 0.8346], ["S", "1a", 0.2896, 0.5652, 0.0322], ["S", "1a", 0.4847, 0.4632, 0.4435], ["S", "1a", 0.4872, 0.1518, 0.5143], ["S", "1a", 0.5079, 0.0624, 0.1033], ["S", "1a", 0.7688, 0.7123, 0.9543], ["S", "1a", 0.7701, 0.3339, 0.8863], ["S", "1a", 0.7725, 0.6408, 0.2538], ["S", "1a", 0.7848, 0.8958, 0.6902]], "relaxed_in": "r²SCAN", "starting_structure": "a guess, made by putting other elements into another crystal's structure, and relaxing or resizing it with learned potentials"}, "ground_state": {"method": "r²SCAN", "program": "dft", "energy_above_hull_meV_per_atom": 1, "band_gap_eV": 0.76, "magnetic_order": "ferromagnetic", "kind_of_order_is_decided_in_this_method": false}, "notes_on_the_results": {"notes": ["Both edges belong to the majority spin.", "The remaining notes are on the crystal's structure and ground state.", "The crystal's relaxation began in space group P3 with 23 atoms in the primitive cell, and didn't keep that symmetry.", "The magnetic order is undecided, since the lowest states are too close to rank with confidence.", "The ground state leaves out spin–orbit coupling, which is strong on Rh, and can change or remove the moments, and with them the order and any gap."]}, "run_times": {"this_property": ["HSE06 single point with band energies (23 atoms, 12 k-points, bands at 5 k-points, spin-polarised): 92 s on 16 vCPUs (AMD EPYC)."]}}